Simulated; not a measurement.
{"formula": "La4Ru2Ag5", "space_group": "P2/m", "property": "Mössbauer parameters", "of": {"nucleus": "99Ru"}, "method": {"name": "r²SCAN", "program": "dft", "known_error": "In our tests its isomer shifts missed 11 measured ones by 0.06 mm/s on average, of a range of 1.9."}, "notes": ["The parameters are for atoms at rest. Velocities are for the γ ray of 89.4 keV. The coupling is eQVzz, for the excited level's tabulated quadrupole moment Q of +231 mb (Stone, IAEA, INDC(NDS)-0833, 2021).", "The isomer shift is against Ru metal, from the density at the nucleus by a straight line that is fitted to the measured shifts of 11 sites. Four of those are complex ions, which we calculated in salts of our own choice. We haven't compared this nucleus's calculated couplings with measured ones."], "values": {"sites": {"Ru": {"isomer_shift_mm_per_s": 0.12, "quadrupole_coupling_mm_per_s": -0.52, "Vzz_1e21_V_per_m2": -6.75, "asymmetry": 0.13, "Vzz_axis": "at 66° to its shortest bond (to Ru)"}}}, "structure": {"cell": {"a": 7.489, "b": 4.106, "c": 8.794, "beta": 96.27}, "sites": [["La", "2m", 0.2689, 0, 0.595], ["La", "2m", 0.2959, 0, 0.1628], ["Ru", "2n", 0.4522, 0.5, 0.3581], ["Ag", "1b", 0, 0.5, 0], ["Ag", "2n", 0.0507, 0.5, 0.3383], ["Ag", "2n", 0.3358, 0.5, 0.8821]], "relaxed_in": "r²SCAN", "starting_structure": "a calculated one from the Alexandria database"}, "ground_state": {"method": "r²SCAN", "program": "dft", "energy_above_hull_meV_per_atom": 50, "magnetic_order": "none"}, "notes_on_the_results": {"notes": ["By Löwdin's projections, Ru's d orbitals hold 7.53 electrons, and dxy + dx²−y² − (dxz + dyz)/2 − dz² is +0.08, with z along the axis of Vzz. These counts move charge from anions to cations, so they compare only between sites with like neighbours, and to about 0.03 electron. A positive imbalance makes Vzz more positive, but uneven p orbitals, which aren't counted, often outweigh it."]}, "run_times": {"this_property": ["r²SCAN single point with electric field gradients, 2 runs (11 atoms): 17 s (320 k-points) and 28 s (672 k-points) on 16 vCPUs (AMD EPYC).", "r²SCAN single point (11 atoms, 320 k-points): 24 s on 16 vCPUs (AMD EPYC).", "Together these used 18 vCPU-minutes."]}}